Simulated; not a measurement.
{"formula": "CaAl4O7", "space_group": "C2/c", "property": "phonon spectrum", "method": {"name": "harmonic phonons by finite displacements in r²SCAN", "program": "The DFT code for the forces and phonopy 4.13 for the interpolation, with our own scripts for the force constants and sums", "known_error": "In our tests of r²SCAN on insulators without moments, the highest optical frequency at Γ, without any longitudinal shift, was typically 1.3% from the measured one (91 crystals) and the entropy at 298 K 1.2% (62), with nine in ten within about 6 and 4%, but one soft polar mode was 30% too low."}, "notes": ["The force constants are from frozen waves at 6 distinct wavevectors, on a superlattice that is at least 10 Å across.", "The LO–TO splitting is from Born charges and ε∞ found by perturbation theory with r²SCAN.", "The optical frequencies at Γ are without the shift of the longitudinal modes.", "The sums over the modes are given whether or not the crystal survives to each temperature, and leave out anharmonicity and thermal expansion.", "An instability between the calculated wavevectors could be missed, as could a weak one to a uniform strain.", "The Debye temperature is that of a Debye spectrum with the same mean frequency, and can lie far from the usual one, which rests on the sound waves.", "The dispersion's lines are in the reciprocal axes of the conventional cell, and run from Γ up to the wave that doubles the primitive cell. A point with * is interpolated, which is least sure for the lowest branches, and can make a real mode imaginary. At ζ = 0 the longitudinal modes have their shift for that direction.", "Wavevectors q are in the reciprocal axes of the conventional cell.", "The remaining notes are on the crystal's structure and ground state.", "A crystal with this formula and space group has been made, but this one began from another, predicted structure, and needn't have the same arrangement of atoms.", "The gap in r²SCAN is typically 20 to 30% too narrow, by our tests."], "structure": {"cell": {"a": 12.647, "b": 9.104, "c": 5.207, "beta": 98.29}, "sites": [["Ca", "4e", 0, 0.1456, 0.25], ["Al", "8f", 0.1099, 0.4414, 0.5077], ["Al", "8f", 0.1704, 0.0938, 0.7213], ["O", "4e", 0, 0.4954, 0.25], ["O", "8f", 0.1147, 0.041, -0.0057], ["O", "8f", 0.1167, 0.2557, 0.5839], ["O", "8f", 0.1908, 0.4416, 0.2343]], "relaxed_in": "r²SCAN", "starting_structure": "a calculated one from the Open Quantum Materials Database"}, "values": {"has_imaginary_modes": false, "highest_frequency_cm-1": 1021, "optical_frequencies_at_gamma_cm-1": [137, 141, 143, 160, 166, 176, 178, 178, 198, 213, 214, 230, 235, 247, 256, 260, 266, 283, 283, 292, 298, 317, 318, 319, 321, 330, 344, 348, 364, 367, 375, 382, 407, 410, 419, 425, 444, 449, 471, 493, 508, 541, 542, 565, 574, 574, 595, 607, 608, 615, 623, 636, 657, 685, 703, 706, 722, 794, 798, 798, 829, 849, 860, 863, 873, 923, 924, 967, 967], "highest_longitudinal_frequency_at_gamma_cm-1": 1021, "frequencies_at_zone_boundary_cm-1": {"q = (1, 0, 0)": [67, 84, 88, 107, 108, 131, 174, 186, 188, 194, 200, 203, 211, 219, 226, 235, 239, 249, 259, 263, 270, 271, 301, 303, 318, 319, 322, 329, 336, 346, 351, 362, 364, 366, 386, 398, 400, 422, 435, 444, 452, 477, 492, 513, 536, 555, 558, 578, 588, 598, 605, 627, 627, 627, 646, 663, 674, 689, 707, 769, 797, 798, 816, 823, 845, 860, 881, 922, 923, 924, 932, 1011], "q = (1/2, 1/2, 0)": [86, 96, 103, 105, 129, 146, 162, 167, 171, 174, 189, 203, 213, 214, 233, 243, 247, 254, 259, 270, 270, 277, 285, 288, 298, 311, 315, 328, 332, 347, 363, 376, 377, 384, 388, 407, 408, 420, 425, 436, 454, 489, 489, 502, 540, 550, 564, 574, 588, 591, 599, 628, 634, 637, 658, 658, 663, 693, 719, 736, 795, 796, 808, 827, 854, 866, 872, 881, 932, 937, 982, 1001], "q = (1/2, 1/2, 1/2)": [100, 114, 121, 129, 131, 160, 166, 172, 185, 187, 214, 229, 237, 238, 251, 251, 253, 257, 271, 277, 292, 298, 304, 314, 314, 324, 335, 335, 353, 357, 360, 364, 366, 372, 386, 412, 414, 415, 418, 430, 444, 459, 464, 522, 530, 531, 568, 588, 595, 595, 610, 610, 630, 632, 648, 654, 658, 668, 732, 745, 815, 826, 827, 833, 854, 856, 871, 873, 934, 948, 950, 963], "q = (0, 0, 1/2)": [125, 125, 139, 139, 158, 158, 176, 176, 190, 190, 205, 205, 222, 222, 242, 242, 250, 250, 256, 256, 284, 284, 305, 305, 331, 331, 346, 346, 357, 357, 371, 371, 384, 384, 396, 396, 415, 415, 431, 431, 447, 447, 480, 480, 529, 529, 563, 563, 597, 597, 620, 620, 641, 641, 648, 648, 660, 660, 746, 746, 820, 820, 827, 827, 856, 856, 878, 878, 935, 935, 958, 958], "q = (1, 0, 1/2)": [130, 130, 140, 140, 161, 161, 180, 180, 190, 190, 200, 200, 223, 223, 234, 234, 248, 248, 257, 257, 283, 283, 301, 301, 324, 324, 339, 339, 364, 364, 378, 378, 401, 401, 407, 407, 410, 410, 417, 417, 454, 454, 499, 499, 516, 516, 564, 564, 585, 585, 610, 610, 625, 625, 667, 667, 677, 677, 731, 731, 821, 821, 832, 832, 856, 856, 872, 872, 931, 931, 962, 962]}, "dispersion_cm-1": {"(ζ, 0, 0)": {"ζ = 0": [0, 0, 0, 137, 143, 157, 160, 174, 176, 178, 179, 206, 213, 214, 230, 235, 253, 256, 260, 266, 283, 291, 292, 298, 317, 318, 319, 322, 330, 344, 348, 367, 375, 382, 392, 407, 410, 419, 425, 449, 464, 471, 493, 508, 542, 556, 565, 574, 574, 595, 607, 608, 623, 636, 643, 657, 685, 706, 722, 776, 794, 798, 798, 829, 849, 863, 873, 922, 923, 924, 967, 975], "ζ = 1/2*": [49, 54, 110, 117, 129, 140, 148, 172, 172, 186, 186, 213, 214, 214, 232, 233, 238, 254, 259, 267, 277, 282, 297, 310, 312, 321, 322, 326, 339, 345, 352, 359, 368, 378, 390, 393, 408, 428, 436, 441, 446, 474, 502, 507, 537, 549, 558, 576, 587, 596, 606, 615, 630, 638, 652, 661, 665, 696, 716, 772, 796, 798, 805, 828, 849, 861, 878, 923, 923, 924, 942, 1000], "ζ = 1": [67, 84, 88, 107, 108, 131, 174, 186, 188, 194, 200, 203, 211, 219, 226, 235, 239, 249, 259, 263, 270, 271, 301, 303, 318, 319, 322, 329, 336, 346, 351, 362, 364, 366, 386, 398, 400, 422, 435, 444, 452, 477, 492, 513, 536, 555, 558, 578, 588, 598, 605, 627, 627, 627, 646, 663, 674, 689, 707, 769, 797, 798, 816, 823, 845, 860, 881, 922, 923, 924, 932, 1011]}, "(0, ζ, 0)": {"ζ = 0": [0, 0, 0, 137, 141, 143, 160, 166, 176, 178, 181, 198, 213, 224, 230, 235, 247, 256, 260, 267, 283, 283, 291, 298, 317, 318, 321, 326, 330, 348, 356, 364, 367, 376, 382, 410, 410, 419, 425, 444, 449, 493, 499, 508, 541, 542, 565, 574, 574, 597, 607, 610, 615, 636, 650, 657, 685, 703, 719, 722, 793, 798, 799, 829, 849, 860, 873, 875, 923, 967, 967, 1021], "ζ = 1/2*": [53, 79, 108, 114, 134, 147, 162, 164, 174, 181, 196, 197, 204, 222, 232, 242, 244, 259, 262, 264, 272, 281, 286, 288, 299, 312, 318, 322, 335, 349, 356, 364, 377, 381, 385, 409, 412, 424, 429, 431, 464, 466, 482, 536, 537, 556, 559, 578, 583, 586, 603, 613, 627, 636, 649, 659, 676, 705, 712, 732, 794, 797, 809, 826, 849, 868, 871, 882, 927, 954, 962, 1013], "ζ = 1": [67, 84, 88, 107, 108, 131, 174, 186, 188, 194, 200, 203, 211, 219, 226, 235, 239, 249, 259, 263, 270, 271, 301, 303, 318, 319, 322, 329, 336, 346, 351, 362, 364, 366, 386, 398, 400, 422, 435, 444, 452, 477, 492, 513, 536, 555, 558, 578, 588, 598, 605, 627, 627, 627, 646, 663, 674, 689, 707, 769, 797, 798, 816, 823, 845, 860, 881, 922, 923, 924, 932, 1011]}, "(0, 0, ζ)": {"ζ = 0": [0, 0, 0, 137, 143, 153, 160, 171, 176, 178, 179, 198, 213, 214, 230, 235, 256, 260, 266, 267, 283, 285, 293, 298, 317, 318, 319, 322, 330, 344, 348, 367, 373, 375, 382, 407, 419, 425, 433, 449, 471, 479, 493, 508, 542, 549, 565, 574, 593, 595, 607, 608, 618, 623, 636, 657, 685, 706, 722, 730, 798, 798, 829, 849, 860, 863, 873, 893, 923, 924, 967, 985], "ζ = 1/4*": [64, 75, 123, 150, 150, 162, 170, 180, 183, 192, 198, 208, 212, 221, 223, 230, 249, 268, 270, 270, 272, 287, 296, 304, 304, 318, 321, 337, 344, 350, 359, 362, 376, 391, 394, 399, 408, 430, 441, 450, 450, 473, 491, 494, 513, 537, 555, 583, 584, 605, 607, 616, 629, 632, 647, 654, 669, 685, 736, 740, 803, 809, 830, 841, 858, 862, 873, 888, 922, 936, 955, 978], "ζ = 1/2": [125, 125, 139, 139, 158, 158, 176, 176, 190, 190, 205, 205, 222, 222, 242, 242, 250, 250, 256, 256, 284, 284, 305, 305, 331, 331, 346, 346, 357, 357, 371, 371, 384, 384, 396, 396, 415, 415, 431, 431, 447, 447, 480, 480, 529, 529, 563, 563, 597, 597, 620, 620, 641, 641, 648, 648, 660, 660, 746, 746, 820, 820, 827, 827, 856, 856, 878, 878, 935, 935, 958, 958]}}, "density_of_states": {"bin_width_cm-1": 100, "percent_of_modes": [2, 13, 18, 17, 11, 9, 11, 3, 10, 5, 0]}, "mean_frequency_cm-1": 464, "mean_frequency_by_element_cm-1": {"Ca": 236, "Al": 469, "O": 493}, "debye_temperature_of_the_mean_frequency_K": 890, "widest_gap_cm-1": 14, "branch_groups": [{"branches": 60, "range_cm-1": [0, 779], "kinetic_energy_percent": {"O": 54, "Al": 36}}, {"branches": 12, "range_cm-1": [793, 1021], "kinetic_energy_percent": {"O": 78, "Al": 22}}], "zero_point_energy_meV_per_atom": 86.2, "vibrational_free_energy_meV_per_atom": {"50 K": 86, "100 K": 85, "200 K": 80, "298 K": 68, "600 K": 1, "1000 K": -141}, "vibrational_entropy_J_per_K_mol_atoms": {"50 K": 0.5, "100 K": 2.5, "200 K": 8.4, "298 K": 14.2, "600 K": 28.0, "1000 K": 39.7}, "isochoric_heat_capacity_J_per_K_mol_atoms": {"50 K": 1.3, "100 K": 5.2, "200 K": 12.2, "298 K": 16.6, "600 K": 22.1, "1000 K": 23.8}, "isochoric_specific_heat_at_298_K_J_per_g_K": 0.768, "mean_on_site_force_constant_N_per_m": {"Ca": 156, "Al": 431, "O": 292}, "rms_displacement_along_one_axis_at_298_K_Å": {"Ca": 0.079, "Al": 0.067, "O": 0.082}, "rms_displacement_along_one_axis_at_0_K_Å": {"Ca": 0.046, "Al": 0.043, "O": 0.055}, "rms_displacement_by_axis_at_298_K_Å": {"Ca": {"a": 0.08, "b": 0.083, "c": 0.076}, "Al": {"a": 0.07, "b": 0.068, "c": 0.066}, "O": {"a": 0.082, "b": 0.084, "c": 0.079}}}, "measured": ["Measured: heat capacity 198.4 J/(mol K) (296.35 K).", "Measured: heat capacity 48 cal/(mol K) (298 K).", "Measured: heat capacity 194 J/(mol K) (powder, 298 K, adiabatic calorimetry).", "Measured: standard entropy 178 J/(mol K) (298 K).", "Measured: standard entropy 177.82 J/(mol K), or 14.818 J/(K·mol of atoms) (298 K).", "Measured: standard entropy 177.82 J/(mol K) (298 K)."], "ground_state": {"method": "r²SCAN", "program": "dft", "energy_above_hull_meV_per_atom": 52, "magnetic_order": "none"}, "notes_on_the_results": {"notes": ["The zone's boundary is listed only where a wave doubles the cell. The softest mode there has 53% of its kinetic energy on O, 30% on Al and 17% on Ca. O moves furthest.", "The remaining notes are on the crystal's structure and ground state.", "Another structure of this formula, a measured one (COD 3500014) in space group C2/c too but with its atoms arranged differently, lies 49 meV per atom below the crystal."]}, "run_times": {"this_property": ["r²SCAN single point (24 atoms, 64 k-points): 19 s on 4 vCPUs (AMD EPYC).", "r²SCAN single point, 167 runs: from 8 s (24 atoms, 64 k-points) to 48 s (48 atoms, 32 k-points) on 16 vCPUs, summing to 55 min.", "r²SCAN DFPT permittivity and Born charges with their ground state (24 atoms, 30 k-points, further k-points of its own for the field's response): 12 s on 16 vCPUs (AMD EPYC).", "phonopy, phonon spectrum and thermal properties from given force constants (24 atoms): 20 s on 4 vCPUs (Intel Xeon).", "phonopy, phonon density of states from given force constants (24 atoms): 6 s on 4 vCPUs (Intel Xeon).", "phonopy, phonon dispersion from given force constants (24 atoms): 2 s on 4 vCPUs (Intel Xeon).", "Together these used 15 vCPU-hours."]}}